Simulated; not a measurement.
{"series": "Al(N(CH3)2)F2* → Al(N(CH3)2)F* + F*, on the clean faces of conductors", "what_changes": "the face", "about": "These values are gathered from the members' own records, and the series may have further members that aren't given here. A pair of members is compared in the methods that have both. The methods disagree on it if two put it in opposite orders, each by more than any stated margin, and it's otherwise too close to tell if one is within that margin. Signs are counted likewise. A percentage is null where the mean size is within the margin. Agreement between methods doesn't show that they're right.", "quantities": [{"quantity": "the reaction's energy, in eV", "methods_and_checks": ["Plane-wave PAW DFT. rev-vdW-DF2 made the structures and vibrations, from starts that learned potentials proposed, and r²SCAN+rVV10, optB88-vdW and RPBE are single points on those structures. optB88-vdW is close kin to rev-vdW-DF2, so their agreement shows little, and RPBE has no dispersion, so it binds large fragments too weakly. A star marks what is adsorbed. Each fragment is alone in its cell on a clean face, where a film that grows is crowded and rough. Energies are electronic, with no zero-point energy unless they say so. Against 9 binding energies of H, O and small molecules on Ru, Rh and Ir, derived from measurements, the mean absolute error was 0.33 eV (29% of the mean size) in rev-vdW-DF2, 0.49 (43%) in r²SCAN+rVV10, 0.33 (29%) in optB88-vdW and 0.29 (25%) in RPBE. In rev-vdW-DF2, all of them were too strong. RPBE's error is mostly that of NH₃ and two alkanes, which it binds too weakly or not at all. In rev-vdW-DF2, 7 differences between them of over 0.2 eV (0.61 on average) were 25% off, and 100% had the right sign. So rev-vdW-DF2 missed our pass mark (0.2 eV and 25%, with differences under 50% off and 85% right in sign). Trends between faces are barely tested. No measured case had a halogen, a precursor or a large ligand, or was on Mo or a compound. In all 26 whole reactions that were checked against tabulated enthalpies (of metal halides, carbonyls and RuO₄), all four methods put the way from the gaseous precursor to the film too far uphill, by a mean 1.6 to 1.9 eV a molecule (47% to 57% of the mean size). Their spread doesn't show this error, and how it's shared among the steps is unknown."], "members": [{"member": "Al₃Ta(110)", "rev-vdW-DF2": 0.78, "r²SCAN+rVV10": 0.89, "optB88-vdW": 0.81, "RPBE": 0.71}, {"member": "Al₃Ti(110)", "rev-vdW-DF2": 0.52, "r²SCAN+rVV10": 0.58, "optB88-vdW": 0.54, "RPBE": 0.46}, {"member": "CoAl(110)", "rev-vdW-DF2": 0.64, "r²SCAN+rVV10": 0.6, "optB88-vdW": 0.68, "RPBE": 0.63}, {"member": "D0₂₃-ZrAl₃(110)", "rev-vdW-DF2": 0.26, "r²SCAN+rVV10": 0.32, "optB88-vdW": 0.3, "RPBE": 0.21}, {"member": "IrAl(110)", "rev-vdW-DF2": 0.75, "r²SCAN+rVV10": 0.87, "optB88-vdW": 0.75, "RPBE": 0.59}, {"member": "NiAl(100)", "rev-vdW-DF2": 0.06, "r²SCAN+rVV10": 0.1, "optB88-vdW": 0.09, "RPBE": -0.08}, {"member": "NiAl(110)", "rev-vdW-DF2": 0.78, "r²SCAN+rVV10": 0.89, "optB88-vdW": 0.79, "RPBE": 0.63}, {"member": "Ni₂Al₃(10-11)", "rev-vdW-DF2": 0.36, "r²SCAN+rVV10": 0.35, "optB88-vdW": 0.41, "RPBE": 0.28}, {"member": "RhAl(110)", "rev-vdW-DF2": 0.66, "r²SCAN+rVV10": 0.75, "optB88-vdW": 0.67, "RPBE": 0.5}, {"member": "RuAl(100)", "rev-vdW-DF2": 0.69, "r²SCAN+rVV10": 1.01, "optB88-vdW": 0.68, "RPBE": 0.66}, {"member": "RuAl(110)", "rev-vdW-DF2": 0.63, "r²SCAN+rVV10": 0.71, "optB88-vdW": 0.66, "RPBE": 0.62}, {"member": "γ-TiAl(110)", "rev-vdW-DF2": 0.5, "r²SCAN+rVV10": 0.6, "optB88-vdW": 0.53, "RPBE": 0.51}], "agreement": {"margin": 0.05, "all methods but RPBE": {"on_each_member's_sign": {"agree": 12, "disagree": 0}, "on_each_pair's_order": {"agree": 50, "disagree": 3, "too_close_to_tell": 13}}, "all methods": {"on_each_member's_sign": {"agree": 11, "disagree": 1}, "on_each_pair's_order": {"agree": 44, "disagree": 4, "too_close_to_tell": 18}}, "r²SCAN+rVV10 against rev-vdW-DF2": {"on_each_member's_sign": {"agree": 12, "disagree": 0}, "on_each_pair's_order": {"agree": 51, "disagree": 3, "too_close_to_tell": 12}, "mean_difference": 0.0867, "mean_absolute_difference_as_percent_of_the_mean_size": 17.2, "mean_absolute_difference_in_changes_between_members_as_percent_of_their_mean_size": 35.9}, "optB88-vdW against rev-vdW-DF2": {"on_each_member's_sign": {"agree": 12, "disagree": 0}, "on_each_pair's_order": {"agree": 56, "disagree": 0, "too_close_to_tell": 10}, "mean_difference": 0.0233, "mean_absolute_difference_as_percent_of_the_mean_size": 4.5, "mean_absolute_difference_in_changes_between_members_as_percent_of_their_mean_size": 8.1}, "RPBE against rev-vdW-DF2": {"on_each_member's_sign": {"agree": 11, "disagree": 1}, "on_each_pair's_order": {"agree": 47, "disagree": 1, "too_close_to_tell": 18}, "mean_difference": -0.0758, "mean_absolute_difference_as_percent_of_the_mean_size": 14.0, "mean_absolute_difference_in_changes_between_members_as_percent_of_their_mean_size": 29.0}}}, {"quantity": "the barrier, as the rise from the reactants to the highest of them, the top and the products, in eV", "methods_and_checks": ["Plane-wave PAW DFT. rev-vdW-DF2 made the structures and vibrations, from starts that learned potentials proposed, and r²SCAN+rVV10, optB88-vdW and RPBE are single points on those structures. optB88-vdW is close kin to rev-vdW-DF2, so their agreement shows little, and RPBE has no dispersion, so it binds large fragments too weakly. A star marks what is adsorbed. Each fragment is alone in its cell on a clean face, where a film that grows is crowded and rough. Energies are electronic, with no zero-point energy unless they say so. Against 15 barriers of small molecules on Ru, Rh, Ir and NiAl, derived from measurements (three are those of functionals that match molecular beams, one of them RPBE), the mean absolute error was 0.41 eV (46% of the mean size) in rev-vdW-DF2, 0.50 (55%) in r²SCAN+rVV10, 0.35 (39%) in optB88-vdW and 0.16 (18%) in RPBE. On average rev-vdW-DF2 put the 7 from the gas 0.56 eV (77%) too low, the 5 splittings on the surface 0.29 eV (31%) too low and the 3 recombinations 0.28 eV (22%) too high. In rev-vdW-DF2, 29 differences between them of over 0.2 eV (0.87 on average) were 58% off, and 86% had the right sign. So rev-vdW-DF2 missed our pass mark (0.2 eV and 25%, with differences under 50% off and 85% right in sign). RPBE met it. Trends between faces are barely tested. No measured case had a halogen, a precursor or a large ligand, or was on Mo or a silicide. In all 26 whole reactions that were checked against tabulated enthalpies (of metal halides, carbonyls and RuO₄), all four methods put the way from the gaseous precursor to the film too far uphill, by a mean 1.6 to 1.9 eV a molecule (47% to 57% of the mean size). Their spread doesn't show this error, and how it's shared among the steps is unknown."], "members": [{"member": "Al₃Ta(110)", "rev-vdW-DF2": 0.78, "r²SCAN+rVV10": 0.89, "optB88-vdW": 0.81, "RPBE": 0.71}, {"member": "Al₃Ti(110)", "rev-vdW-DF2": 0.63, "r²SCAN+rVV10": 0.73, "optB88-vdW": 0.64, "RPBE": 0.58}, {"member": "CoAl(110)", "note": "In DFT a rough band between a minimum of the reactants and one of the products showed no saddle above both, so the top is the highest minimum on it.", "rev-vdW-DF2": 0.66, "r²SCAN+rVV10": 0.6, "optB88-vdW": 0.74, "RPBE": 0.74}, {"member": "D0₂₃-ZrAl₃(110)", "rev-vdW-DF2": 0.47, "r²SCAN+rVV10": 0.58, "optB88-vdW": 0.49, "RPBE": 0.41}, {"member": "IrAl(110)", "rev-vdW-DF2": 0.9, "r²SCAN+rVV10": 1.0, "optB88-vdW": 0.9, "RPBE": 0.81}, {"member": "NiAl(100)", "rev-vdW-DF2": 0.47, "r²SCAN+rVV10": 0.57, "optB88-vdW": 0.47, "RPBE": 0.42}, {"member": "NiAl(110)", "rev-vdW-DF2": 0.78, "r²SCAN+rVV10": 0.94, "optB88-vdW": 0.79, "RPBE": 0.65}, {"member": "Ni₂Al₃(10-11)", "rev-vdW-DF2": 0.56, "r²SCAN+rVV10": 0.66, "optB88-vdW": 0.56, "RPBE": 0.5}, {"member": "RhAl(110)", "rev-vdW-DF2": 0.78, "r²SCAN+rVV10": 0.85, "optB88-vdW": 0.79, "RPBE": 0.7}, {"member": "RuAl(100)", "rev-vdW-DF2": 1.07, "r²SCAN+rVV10": 1.34, "optB88-vdW": 1.07, "RPBE": 1.12}, {"member": "RuAl(110)", "rev-vdW-DF2": 0.79, "r²SCAN+rVV10": 0.92, "optB88-vdW": 0.78, "RPBE": 0.7}, {"member": "γ-TiAl(110)", "rev-vdW-DF2": 0.66, "r²SCAN+rVV10": 0.79, "optB88-vdW": 0.67, "RPBE": 0.63}], "agreement": {"margin": 0.05, "all methods but RPBE": {"on_each_member's_sign": {"agree": 12, "disagree": 0}, "on_each_pair's_order": {"agree": 50, "disagree": 3, "too_close_to_tell": 13}}, "all methods": {"on_each_member's_sign": {"agree": 12, "disagree": 0}, "on_each_pair's_order": {"agree": 48, "disagree": 4, "too_close_to_tell": 14}}, "r²SCAN+rVV10 against rev-vdW-DF2": {"on_each_member's_sign": {"agree": 12, "disagree": 0}, "on_each_pair's_order": {"agree": 53, "disagree": 1, "too_close_to_tell": 12}, "mean_difference": 0.11, "mean_absolute_difference_as_percent_of_the_mean_size": 16.8, "mean_absolute_difference_in_changes_between_members_as_percent_of_their_mean_size": 36.4}, "optB88-vdW against rev-vdW-DF2": {"on_each_member's_sign": {"agree": 12, "disagree": 0}, "on_each_pair's_order": {"agree": 53, "disagree": 0, "too_close_to_tell": 13}, "mean_difference": 0.0133, "mean_absolute_difference_as_percent_of_the_mean_size": 2.1, "mean_absolute_difference_in_changes_between_members_as_percent_of_their_mean_size": 11.1}, "RPBE against rev-vdW-DF2": {"on_each_member's_sign": {"agree": 12, "disagree": 0}, "on_each_pair's_order": {"agree": 51, "disagree": 1, "too_close_to_tell": 14}, "mean_difference": -0.0483, "mean_absolute_difference_as_percent_of_the_mean_size": 9.8, "mean_absolute_difference_in_changes_between_members_as_percent_of_their_mean_size": 31.6}}}]}